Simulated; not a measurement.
{"step": "RhCl3* + AlCl2* → AlCl3* + RhCl2*", "face": "RhAl(110)", "about": "Part of a network of reactions for the thermal atomic layer deposition of RhAl on itself. The slab was cut from the crystal at rev-vdW-DF2's lattice (a = 2.990 Å), and is 6.4 Å thick, with its lowest 50% of atoms held and Al and Rh outermost. In rev-vdW-DF2 it had the lowest surface energy of 8 endings of 5 low-index faces that aren't polar, each in its smallest cell, at chemical potentials midway between those of the film's equilibria with its two neighbouring solids. In rev-vdW-DF2's tests of this slab with Cl, CO and an adatom, a finer k-mesh than the energies' moved an energy of adsorption by up to 0.04 eV (2.3%), a wider cell (where the site was the same) by 0.009 eV (0.5%), and more held layers by 0.06 eV (3.7%), where the percentages are of those energies' mean size.", "method": "Plane-wave PAW DFT in our DFT code. rev-vdW-DF2 made the structures and vibrations, from starts that learned potentials proposed, and r²SCAN+rVV10, optB88-vdW and RPBE are single points on those structures. optB88-vdW is close kin to rev-vdW-DF2, so their agreement shows little, and RPBE has no dispersion, so it binds large fragments too weakly. A star marks what is adsorbed. Each fragment is alone in its cell on a clean face, where a film that grows is crowded and rough. Energies are electronic, with no zero-point energy unless they say so. The slab is Al32Rh32, with its lowest 32 atoms held, in a cell of 1.01 nm² by 22.5 Å, with a dipole correction. Its k-mesh is 2×2 shifted for structures and 3×3 for energies, which are extrapolated from a Gaussian smearing of 0.2 eV. Each energy had a search for lower electronic states. rev-vdW-DF2's also tested for a magnet, and the other methods have spin only where it found one. Wavenumbers are with the slab held still, so by the reduced mass the stretch of a bond to one of its atoms is too low, by up to about half where that atom is much the lighter. Reactants and products are each at their lowest found, and apart, from runs that aren't among those timed here. For a metal complex that any cycle doses, a whole silane, H2, O2, O3 and N2O, that is only among the forms in which it lands from the gas. Atoms count as bonded within 1.22 times the sum of their covalent radii plus 0.1 Å, and hollows of different stacking aren't told apart.", "search": "The learned potential PET-MAD began 36 scans and 80 guesses with the bonds half made, and refined the lowest. DFT tried 1 of the lowest paths, and a lower one may exist. Moves between sites and conformers are taken to be faster than the step. One calculator jumped between all these structures, which is the likely cause of any warning on its trajectory's energy.", "known_errors": ["Against 15 barriers of small molecules on Ru, Rh, Ir and NiAl, derived from measurements (three are those of functionals that match molecular beams, one of them RPBE), the mean absolute error was 0.41 eV (46% of the mean size) in rev-vdW-DF2, 0.50 (55%) in r²SCAN+rVV10, 0.35 (39%) in optB88-vdW and 0.16 (18%) in RPBE. On average rev-vdW-DF2 put the 7 from the gas 0.56 eV (77%) too low, the 5 splittings on the surface 0.29 eV (31%) too low and the 3 recombinations 0.28 eV (22%) too high. In rev-vdW-DF2, 29 differences between them of over 0.2 eV (0.87 on average) were 58% off, and 86% had the right sign. So rev-vdW-DF2 missed our pass mark (0.2 eV and 25%, with differences under 50% off and 85% right in sign). RPBE met it. Trends between faces are barely tested. No measured case had a halogen, a precursor or a large ligand, or was on Mo or a silicide.", "In all 26 whole reactions that were checked against tabulated enthalpies (of metal halides, carbonyls and RuO₄), all four methods put the way from the gaseous precursor to the film too far uphill, by a mean 1.6 to 1.9 eV a molecule (47% to 57% of the mean size). Their spread doesn't show this error, and how it's shared among the steps is unknown.", "A random 162 steps were searched again on PET-MAD alone, about three times as hard and from another seed. In rev-vdW-DF2 its top was over 0.1 eV lower (about 14% of a typical barrier) in 24, and that much higher in 11. Only 10 of the lower ones were converged saddles that lead to the products, and those were at most 0.5 eV lower.", "As a test of the program alone, VASP made r²SCAN+rVV10 single points on the same structures for 1099 steps of smaller fragments without spin. Its barriers differed from our DFT code's by a mean 0.004 eV (0.6% of their mean size), and by at most 0.03."], "outcome": "On the lowest proposed path DFT couldn't converge this step's saddle, so the barrier is only an estimate, which may be too high or too low. The top is no stationary point: DFT relaxed it with its reacting coordinates held where PET-MAD's path was highest, and with springs on any other bond within the adsorbate that was about to part. Its distances from the slab were held too, as a first relaxation slid away from that point or was otherwise unsound. ", "reaction_energy_eV": {"rev-vdW-DF2": -0.77, "r²SCAN+rVV10": -0.73, "optB88-vdW": -0.8, "RPBE": -0.84, "range": "0.11 eV, 14% of their mean size (0.07 eV without RPBE)", "signs": "agree"}, "in_rev-vdW-DF2": {"apart": {"RhCl3*": "Rh to 2 Al and 1 Rh; Cl to 1 Rh; Cl to 1 Al and 1 Rh (×2)", "AlCl2*": "Al to 2 Al and 2 Rh; Cl to 1 Al", "AlCl3*": "Al to 1 Al and 1 Rh; Cl to 1 Rh; Cl to 1 Al", "RhCl2*": "Rh to 2 Al and 2 Rh; Cl to 1 Rh (×2)"}, "at_the_top": {"bonds_to_the_slab_Å": {"Rh1–Al(s)": [2.4, 2.48], "Rh1–Rh(s)": [2.93, 2.99], "Cl3–Rh(s)": [2.53], "Cl3–Al(s)": [2.61], "Cl4–Al(s)": [2.43], "Cl4–Rh(s)": [2.59], "Al5–Rh(s)": [2.38, 2.78], "Al5–Al(s)": [2.9, 3.16], "Cl7–Rh(s)": [2.68]}, "own_bonds_Å": {"Rh1–Cl2": 2.31, "Rh1–Cl3": 2.39, "Rh1–Cl4": 2.4, "Al5–Cl6": 2.11, "Al5–Cl7": 2.22}, "bader_charge_e": -1.18, "bader_charges_e": {"Rh1": -0.26, "Cl2": -0.45, "Cl3": -0.47, "Cl4": -0.53, "Al5": 2.02, "Cl6": -0.79, "Cl7": -0.71}, "work_function_eV": {"clean": 5.05, "with_it": 6.12}, "d_band_centre_of_the_bonded_atoms_when_clean_eV": -1.61, "largest_move_of_a_slab_atom_Å": 0.14, "structure_Å": "Rh1 0.00 0.00 1.84; Cl2 -0.54 1.18 3.75; Cl3 2.20 0.90 2.08; Cl4 -2.16 -1.03 2.02; Al5 0.41 4.60 1.98; Cl6 -1.00 5.00 3.51; Cl7 2.27 5.69 2.54; Al(s) 0.75 1.27 -0.06; Al(s) -0.90 -1.37 -0.02; Rh(s) -1.84 1.23 -0.18; Rh(s) 1.66 -1.30 -0.19; Rh(s) 3.39 1.09 -0.14; Rh(s) -3.54 -1.19 -0.16; Al(s) -1.01 6.07 -0.07; Al(s) 2.55 3.57 -0.09; Rh(s) -0.02 3.68 -0.16; Rh(s) 1.64 6.05 -0.04"}}, "run_times": ["a search for a fragment's poses with the learned potential PET-MAD (68 atoms): 1,139 s on 16 vCPUs (Intel Xeon).", "a search for a step's saddles with the learned potential PET-MAD (71 atoms): 3,697 s on 16 vCPUs (Intel Xeon).", "rev-vdW-DF2 search for a saddle and its ends in our DFT code, with the learned potential PET-MAD choosing the steps (71 atoms): 255 s on 16 vCPUs (AMD EPYC).", "rev-vdW-DF2 relaxation of a slab in our DFT code (64 atoms): 21 s on 16 vCPUs (AMD EPYC).", "rev-vdW-DF2 single point on a slab in our DFT code, with a search for lower electronic states, 3 runs (64 to 71 atoms): 12 to 152 s each on 16 vCPUs (AMD EPYC).", "r²SCAN+rVV10 single point on a slab in our DFT code, with a search for lower electronic states, 2 runs (64 to 71 atoms): 55 to 201 s each on 16 vCPUs (AMD EPYC, Intel Xeon).", "optB88-vdW single point on a slab in our DFT code, with a search for lower electronic states, 2 runs (64 to 71 atoms): 19 to 44 s each on 16 vCPUs (AMD EPYC, Intel Xeon).", "RPBE single point on a slab in our DFT code, with a search for lower electronic states, 2 runs (64 to 71 atoms): 16 to 38 s each on 16 vCPUs (AMD EPYC, Intel Xeon).", "rev-vdW-DF2 relaxation of a held top in our DFT code, with the learned potential PET-MAD choosing the steps (71 atoms): 52 s on 16 vCPUs (AMD EPYC).", "rev-vdW-DF2 force constants of an adsorbate by finite differences in our DFT code, 2 runs (71 atoms): 221 to 810 s each on 16 vCPUs (AMD EPYC, Intel Xeon)."]}